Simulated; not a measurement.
{"formula": "BaCa5Te6", "space_group": "C2/m", "property": "point defect", "of": {"defect": "I on Te's site", "site": ["Te", "8j", 0.2391, 0.3257, 0.7414]}, "method": {"name": "r²SCAN+rVV10 supercell at one k-point, searched from several starting structures in PBEsol, corrected for its size, and set against HSE06's band edges", "program": "VASP 6.6.1, with our DFT code for the band edges and the permittivity, and pydefect 0.10.1 for the correction"}, "notes": ["Charges from +1 to −1 were calculated, in a supercell of 48 atoms whose images lie 12.1 Å apart. There, at one mean-value k-point, away from Γ, VASP relaxed eleven defect structures with PBEsol, and then, with r²SCAN+rVV10, the best at each charge that the defect held. A relaxation stops, often at its first step in the second functional, once it is predicted to gain under 4 meV more in the first or 8 meV in the second, and that gain is counted. One that runs out of steps may have up to 50 meV left. The size correction (after Kumagai and Oba) uses a static permittivity of 11.7 to 12.0 by axis. Of two sites it is on the one that is lowest at a charge of +1, by 0.09 eV in PBEsol. Its other charges were started only there, and on another site its levels may differ.", "Only the nearest neighbours are listed, so longer bonds may be left out.", "The remaining notes are on the crystal's structure and ground state.", "The gap in r²SCAN+rVV10 is typically 20 to 30% too narrow, by our tests.", "With spin–orbit coupling a gap in r²SCAN+rVV10 is usually too narrow, so it needn't be nearer the real one than the gap without."], "caution": "Some of these results are doubtful; see the notes after them.", "values": {"host_band_gap_eV": 2.26, "stable_charges": [1, 0], "further_charges_may_be_stable": true, "transition_levels": [{"charges": "+1/0", "above_valence_band_eV": 2.22, "below_conduction_band_eV": 0.04, "kind": "shallow donor"}], "formation_energy_with_fermi_level_at_valence_band_top_eV": {"+1": -1.9, "0": 0.32}, "formation_energy_with_fermi_level_in_mid_gap_eV": -0.77, "growth_for_these_energies": {"favours_the_defect": "most", "chemical_potentials_from_elements_at_0_K_eV": {"I": -2.81, "Te": -3.55}, "in_equilibrium_with": ["the phases into which the crystal would decompose, in its place", "solid BaTe from the Materials Project", "solid Ba₆Te₅I from Alexandria"]}}, "structure": {"cell": {"a": 7.926, "b": 13.724, "c": 7.918, "beta": 109.57}, "sites": [["Ba", "2a", 0, 0, 0], ["Ca", "2d", 0, 0.5, 0.5], ["Ca", "4g", 0, 0.3323, 0], ["Ca", "4h", 0, 0.1632, 0.5], ["Te", "4i", 0.2622, 0, 0.7416], ["Te", "8j", 0.2391, 0.3257, 0.7414]], "relaxed_in": "r²SCAN+rVV10", "starting_structure": "a calculated one from the Alexandria database"}, "ground_state": {"method": "r²SCAN+rVV10", "program": "our DFT code", "energy_above_hull_meV_per_atom": 25, "magnetic_order": "none"}, "notes_on_the_results": {"notes": ["Aligned by the mean electrostatic potential, HSE06's valence-band top lies 0.24 eV below r²SCAN+rVV10's, and its conduction-band bottom 0.18 eV above r²SCAN+rVV10's, whose gap is 1.84 eV with the supercell's settings. These values leave out spin–orbit coupling, which narrows the ground state's gap by 0.26 eV. Unless it is said below, a deep level stays put while those edges move, so its depth changes by that edge's shift.", "The level (+1/0) is shallow: no deeper state of its electron was found by a search that began in PBEsol, and a hydrogen-like model with a calculated band mass of 0.37 free-electron masses binds it by roughly 0.036 eV.", "At a charge of +1, it has 5 Ca at 3.23 to 3.43 Å and 1 Ba at 3.47 Å, where Te had 5 Ca at 3.13 to 3.26 Å and 1 Ba at 3.37 Å.", "These energies put the crystal 25 meV per atom above its competing phases of other formulas, which is within the functional's error, so it is taken as level with them, which narrows the chemical potentials' range or fixes them.", "At a charge of −1 the extra electrons spread widely from each of the search's usual starting structures that settled in PBEsol, whose conduction band lies too low. So four distorted starting structures were relaxed again at a k-point where that band lies 0.35 eV higher. None gave a settled structure with those electrons localised in the gap. A DX centre isn't ruled out.", "I₂ is taken as no richer than at 1000 K and 1 bar, and all else is at 0 K. With the Fermi level less than 1.90 eV above the valence-band top its energy is below zero, so it would form until it had pushed the Fermi level back."], "on_the_method": {"known_error": "Twenty donors' levels were 0.15 eV from measured ones on average, but the seven deeper than 0.1 eV were 0.4 off and the worst 1.4; formation energies were 0.5 eV off for Schottky and Frenkel pairs, nearly all in halides, and a like calculation of neutral oxygen vacancies was 0.8 eV off."}}, "run_times": {"this_property": ["Our DFT code, r²SCAN single point, 2 runs (12 atoms): 14 s (3×3×3 k-mesh) and 36 s (96 k-points) on 4 vCPUs (AMD EPYC).", "Our DFT code, r²SCAN single point with band energies, 2 runs (12 atoms, 3×3×3 k-mesh): 14 s (bands at 52 k-points) and 16 s (bands at 80 k-points) on 16 vCPUs (AMD EPYC).", "Our DFT code, r²SCAN single point with band energies (12 atoms, 3×3×3 k-mesh, bands at 26 k-points): 26 s on 4 vCPUs (AMD EPYC).", "Our DFT code, HSE06 single point with band energies, 2 runs (12 atoms, 3×3×3 k-mesh): 2.3 min (bands at 1 k-point) and 3.0 min (bands at 3 k-points) on 16 vCPUs (Intel Xeon).", "Our DFT code, r²SCAN single point with band energies (12 atoms, 60 k-points, bands at 4 k-points): 8 s on 4 vCPUs (AMD EPYC).", "Our DFT code, r²SCAN DFPT Γ-point phonons, permittivity and Born charges with their ground state (12 atoms, 36 k-points, further k-points of its own for the field's response): 2.3 min on 16 vCPUs (Intel Xeon).", "pydefect, finite-size charge corrections, 10 runs: 1 to 2 s each on 4 vCPUs (AMD EPYC), summing to 16 s.", "Its runs, timed or not, include those on the perfect crystal, and any on an element, but not those behind its hull of competing phases."]}}